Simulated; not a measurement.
{"formula": "C8H5N4NaO4", "space_group": "P-1", "property": "Seebeck coefficient against doping and temperature", "of": {"carriers": "electrons"}, "method": {"name": "Boltzmann equation at a constant relaxation time, on r²SCAN's bands with spin–orbit coupling and without rVV10", "program": "The DFT code and BoltzTraP2 26.3.1", "known_error": "In our only tests with gaps over 1 eV in r²SCAN, on three oxides and TiCoSb, whose gaps reach 2.2 eV, it fell short of all 14 measured coefficients, typically by a third. Our checks add no k-points between the lines that a note describes, so a value can occasionally be off by several times what they show, above all where many bands cross near an edge, as in a supercell."}, "notes": ["Each mass is that of one parabolic band with as many electrons and the same conductivity or Seebeck coefficient.", "While one sign of carrier conducts, the coefficient depends on how the relaxation time changes with energy, and not on its length. The second set of values has scattering in proportion to the density of states, which in doped crystals missed measurements by more, nearly always falling short, and sometimes had the wrong sign.", "The highest power factor is sought among the dopings of 10¹⁷ to 10²¹ per cm³ that give the coefficient the carriers' own sign, and leave the Fermi level within 0.5 eV of the gap.", "Doping only moves the Fermi level in the static crystal's bands, which is crude at 10²¹ per cm³. Phonon drag and polarons are left out, and whether the crystal can be so doped or so heated isn't calculated.", "The remaining notes are on the crystal's structure and ground state.", "The gap in r²SCAN+rVV10 is typically 20 to 30% too narrow, by our tests."], "caution": "Some of these results are doubtful; see the notes after them.", "values": {"net_doping_per_cm3": [1e+18, 1e+19, 1e+20, 1e+21], "seebeck_coefficient_microvolt_per_K": {"300 K": [-684, -486, -288, -97], "600 K": [-729, -531, -332, -127], "900 K": [-744, -546, -347, -139]}, "seebeck_coefficient_with_scattering_by_density_of_states_microvolt_per_K": {"300 K": [-672, -474, -277, -102], "600 K": [-730, -531, -333, -132], "900 K": [-745, -547, -348, -141]}, "seebeck_coefficient_by_axis_microvolt_per_K": {"best conducting": {"300 K": [-696, -498, -300, -107], "600 K": [-738, -540, -340, -134], "900 K": [-750, -552, -352, -144]}, "second": {"300 K": [null, null, null, null], "600 K": [null, null, null, null], "900 K": [null, null, null, null]}, "third": {"300 K": [null, null, null, null], "600 K": [null, null, null, null], "900 K": [null, null, null, null]}}, "conductivity_over_relaxation_time_1e18_per_ohm_m_s": {"300 K": [0.0041, 0.041, 0.4, 3.4], "600 K": [0.0032, 0.032, 0.31, 2.7], "900 K": [0.0025, 0.025, 0.24, 2.1]}, "conductivity_over_relaxation_time_by_axis_1e18_per_ohm_m_s": {"best conducting": {"300 K": [0.0092, 0.092, 0.91, 8.4], "600 K": [0.0077, 0.077, 0.76, 6.9], "900 K": [0.0063, 0.063, 0.62, 5.5]}, "second": {"300 K": [null, null, null, null], "600 K": [null, null, null, null], "900 K": [null, null, null, null]}, "third": {"300 K": [null, null, null, null], "600 K": [null, null, null, null], "900 K": [null, null, null, null]}}, "undoped_seebeck_coefficient_microvolt_per_K": {"900 K": -447}, "undoped_seebeck_coefficient_with_scattering_by_density_of_states_microvolt_per_K": {"900 K": -560}, "undoped_seebeck_coefficient_by_axis_microvolt_per_K": {"best conducting": {"900 K": -411}, "second": {"900 K": null}, "third": {"900 K": null}}, "undoped_conductivity_over_relaxation_time_1e18_per_ohm_m_s": {"900 K": 6.9e-05}, "undoped_conductivity_over_relaxation_time_by_axis_1e18_per_ohm_m_s": {"best conducting": {"900 K": 0.00018}, "second": {"900 K": null}, "third": {"900 K": 2.2e-06}}, "undoped_carriers_of_each_sign_per_cm3": {"900 K": 2e+16}, "fermi_level_above_the_conduction_band_bottom_eV": {"300 K": [-0.15, -0.09, -0.03, 0.05], "600 K": [-0.35, -0.23, -0.11, 0.03], "900 K": [-0.56, -0.38, -0.2, 0.0]}, "conductivity_mass_in_electron_masses": {"300 K": [6.9, 6.9, 7.0, 8.3], "600 K": [8.9, 8.9, 9.1, 10], "900 K": [11, 11, 12, 13]}, "seebeck_mass_in_electron_masses": {"300 K": [4.4, 4.4, 4.3, 3.5], "600 K": [3.1, 3.1, 3.0, 2.4], "900 K": [2.3, 2.3, 2.3, 1.8]}, "highest_power_factor_over_relaxation_time_1e10_W_per_m_K2_s": {"300 K": 4.5, "600 K": 5.3, "900 K": 4.8}, "doping_at_that_power_factor_per_cm3": {"300 K": 4e+20, "600 K": 5e+20, "900 K": 5e+20}, "seebeck_coefficient_at_that_power_factor_microvolt_per_K": {"300 K": -178, "600 K": -194, "900 K": -197}, "gap_of_these_bands_eV": 1.79}, "structure": {"cell": {"a": 3.554, "b": 10.099, "c": 14.516, "alpha": 108.26, "beta": 96.14, "gamma": 91.29}, "sites": [["Na", "1a", 0, 0, 0], ["Na", "1b", 0, 0, 0.5], ["C", "2i", 0.0439, 0.4638, 0.2263], ["C", "2i", 0.0668, 0.727, 0.2834], ["C", "2i", 0.1079, 0.5776, 0.7021], ["C", "2i", 0.1357, 0.3588, 0.1329], ["C", "2i", 0.1321, 0.5958, 0.2196], ["C", "2i", 0.1934, 0.7192, 0.713], ["C", "2i", 0.2023, 0.4787, 0.6161], ["C", "2i", 0.2844, 0.5776, 0.1283], ["O", "2i", 0.0823, 0.2328, 0.1076], ["O", "2i", 0.394, 0.6663, 0.0935], ["O", "2i", 0.4705, 0.0512, 0.9034], ["O", "2i", 0.4877, 0.1198, 0.4544], ["N", "2i", 0.0025, 0.8354, 0.3346], ["N", "2i", 0.2862, 0.4345, 0.0806], ["N", "2i", 0.2801, 0.8332, 0.7192], ["N", "2i", 0.2882, 0.3974, 0.5468], ["H", "2i", 0.385, 0.3914, 0.014], ["H", "2i", 0.4207, -0.0166, 0.8382], ["H", "2i", 0.487, 0.8602, 0.1078], ["H", "2i", 0.4997, 0.1049, 0.3856], ["H", "2i", 0.5463, 0.7808, 0.5182]], "relaxed_in": "r²SCAN+rVV10", "starting_structure": "a measured one from the Crystallography Open Database"}, "ground_state": {"method": "r²SCAN+rVV10", "program": "dft", "energy_above_hull_meV_per_atom": 246, "magnetic_order": "none"}, "notes_on_the_results": {"notes": ["The electrons are so heavy that they may hop rather than move in bands, which the calculation assumes.", "The bands have a gap of 1.79 eV, against a gap of 1.79 eV without spin–orbit coupling.", "The sums count the calculated bands' states within 1.2 eV of the band edges, with BoltzTraP2's limit on the Fermi function's argument (fd._FD_XMAX) set to 60. For the second set, our script finds the mean squared velocity at each energy in bins of 0.005 meV, on up to eight randomly shifted k-meshes.", "BoltzTraP2 interpolated the bands from 218 k-points that symmetry leaves distinct, and misses further points near the edges by about 1 meV. The crystal's lattice planes lie up to 13.7 Å apart, so each k-point near a band edge was put on a line of 12 across the zone, at right angles to those planes. As a check, the sums were repeated with lines of half as many, and with a Fourier series that is smoother from one line to the next, each time with other random shifts. That changes the given tables of Seebeck coefficients and conductivities by 5% or less, with a coefficient's size taken as at least 86 μV/K and at most 500. Any that it changes by over 5%, or doesn't give, is null, as is an axis's coefficient wherever its conductivity is. So is any mass or power factor that rests on one, or itself changes by over 10%, or whose best doping isn't settled.", "The undoped values hang on the gap, and the coefficient above all on the assumption that electrons and holes have the same relaxation time. At 900 K they hold only for a perfect crystal, since a real one's defects can outnumber so few carriers. At 300 and 600 K so few carriers cross the gap that they aren't given.", "The values without an axis are for grains of all orientations side by side. In so low a symmetry the axes are the conductivity's principal ones, which are found anew at each doping and temperature. It can conduct under 5% as well along the third as it does at best, so the coefficient there is of little use.", "The remaining notes are on the crystal's structure and ground state.", "Its volume ends 6% smaller than in the measured structure from which it began. The calculation leaves out thermal and zero-point expansion."]}, "run_times": {"this_property": ["r²SCAN single point, 2 runs (44 atoms): 10 s (24 k-points) and 17 s (108 k-points) on 16 vCPUs (AMD EPYC).", "r²SCAN single point with band energies, 2 runs (44 atoms, 24 k-points): 22 s (bands at 92 k-points) and 31 s (bands at 68 k-points) on 16 vCPUs (AMD EPYC).", "r²SCAN+SOC single point with band energies, 2 runs (44 atoms, 24 k-points): 37 s (bands at 36 k-points) and 1.9 min (bands at 55 k-points) on 16 vCPUs (Intel Xeon).", "r²SCAN+SOC single point with band energies (44 atoms, 24 k-points, bands at 169 k-points): 2.3 min on 16 vCPUs (Intel Xeon).", "BoltzTraP2, band interpolation and Boltzmann transport, 3 runs (44 atoms, 4 bands): from 5 s (110 irreducible k-points) to 11 s (218 irreducible k-points) on 4 vCPUs (AMD EPYC), summing to 23 s.", "Together these used 99 vCPU-minutes."]}}